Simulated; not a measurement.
{"formula": "CsAlThS4", "space_group": "P2_1/m", "property": "Bader charges", "method": {"name": "r²SCAN+rVV10, with Bader's analysis of the density", "program": "our DFT code", "known_error": "In our tests on over 100 crystals, our DFT code's and VASP's mean charges of an element differed by 0.01 e in the median, and by about 0.3 e at most, in perchlorates, where our DFT code's match a calculation with all the electrons."}, "notes": ["Sites are numbered by element in the order of the structure's list, and are given only where an element's atoms differ by 0.05 e or more.", "A Bader charge is not an oxidation state: in a salt it's usually smaller, and in an alloy it also counts how the atoms share the space.", "Our own script averages the atoms' charges, and gives any maximum of the density on a bond between two like atoms of a non-metal or metalloid to those atoms.", "The values leave out spin–orbit coupling.", "The remaining notes are on the crystal's structure and ground state.", "The gap in r²SCAN+rVV10 is typically 20 to 30% too narrow, by our tests."], "values": {"mean_charges_e": {"Cs": 0.84, "Al": 2.34, "Th": 2.4, "S": -1.4}, "charges_of_unlike_sites_e": {"S1": -1.43, "S2": -1.4, "S3": -1.38}, "mean_basin_volumes_Å3": {"Cs": 38.4, "Al": 4.8, "Th": 20.8, "S": 32.5}}, "structure": {"cell": {"a": 6.553, "b": 6.673, "c": 9.432, "beta": 109.37}, "sites": [["Cs", "2e", 0.2381, 0.25, 0.4416], ["Al", "2e", 0.7167, 0.25, 0.8314], ["Th", "2e", 0.267, 0.25, 0.9493], ["S", "2e", 0.9155, 0.25, 0.6828], ["S", "2e", 0.9328, 0.25, 0.0713], ["S", "4f", 0.4842, 0.5061, 0.8026]], "relaxed_in": "r²SCAN+rVV10", "starting_structure": "a calculated one from the Alexandria database"}, "ground_state": {"method": "r²SCAN+rVV10", "program": "our DFT code", "energy_above_hull_meV_per_atom": 40, "magnetic_order": "none"}, "run_times": {"this_property": ["Our DFT code, r²SCAN+rVV10 single point with Bader charges (14 atoms, 96 k-points): 12 s on 16 vCPUs (AMD EPYC)."]}}